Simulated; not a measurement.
{"material": "amorphous SiO₂/largely crystalline HfO₂ with an oxide layer of 75% U and 25% Te", "family": "dipole layers between amorphous silica and largely crystalline hafnia", "design": {"dopant": "Te", "codopant": "U", "share": 75}, "added_cations_1e14_per_cm2": {"Te": 1.81, "U": 5.44}, "method": "Learned potentials made this structure. NEP89 quenched the two films, and PET-MAD relaxed them, and then, with every mass set to 25 u, melted the middle of the stack at 5000 K, held it at 3200 K for 4.5 ps, cooled it to 1400 K in 9 ps and then to 100 K, and relaxed it. r²SCAN at 500 eV (PAW, Γ point, dipole correction) then relaxed it for up to 12 steps, towards 0.12 eV/Å. Atoms tagged 0 stayed where the potentials put them, and those tagged 2 moved as one body. The undoped stacks' and crystalline oxides' values were calculated beforehand in the DFT code, with the same PAW files. A threshold shift is the vacuum step of a blank, which is the same stack with a layer of HfO₂, less this stack's.", "check_against_measurements": "This method missed its check: for six elements, differences between mean shifts were 0.32 V off, where 0.25 was allowed and predicting no change gives 0.44. That supports a large change's direction, and not its size. The other quantities are unchecked. No measured shift was compared for Te. No measured shift was compared for U.", "limits": "There is no silicon channel, gate metal or fixed charge, and the layer was put at the interface by hand. The potentials have no explicit long-range electrostatics. PET-MAD's energies favour large dipoles more than r²SCAN's do, so it probably exaggerates differences between layers. The slab's free faces can set its gap. The melt's height is fixed by an assumed volume for each oxide, which the added thickness mostly repeats.", "note": "This is one small glass. Its step scatters from glass to glass by 0.6 to 1.2 V, depending on the layer, so only the mean of many is a prediction. A state's shares are as the DFT code divides it among the atoms, and another division would give other shares.", "zero_of_the_shifts": "The blank only adds HfO₂ to HfO₂, which should shift nothing, yet its vacuum step lies 0.26 ± 0.05 V from that of the stack with no layer, for an unknown cause. So the zero of these shifts is unsure by about that much, and those from the blank were mostly more negative than the measured ones.", "threshold_shift_of_all_cells_V": {"mean": -0.305, "standard_error": 0.071, "cells": 121, "mean_from_the_stack_with_no_layer": -0.029}, "left_out_of_the_mean_because": "the gap was under 0.2 eV", "r2SCAN": {"vacuum_step_hafnia_less_silica_eV": 0.876, "slab_gap_eV": 0.04, "highest_filled_state_shares": {"Si": 0.0, "O": 0.95, "Hf": 0.05, "U": 0.0, "Te": 0.0}, "lowest_empty_state_shares": {"Si": 0.0, "O": 0.1, "Hf": 0.0, "U": 0.9, "Te": 0.0}, "threshold_shift_V": -2.384, "largest_force_left_eV_per_angstrom": 0.1, "dopants": {"Te": {"effective_coordination_number": 3.62, "oxygen_bond_angstrom": 1.98, "share_of_its_oxygens_on_Si": 0.62, "share_of_its_oxygens_on_Hf": 0.0}, "U": {"effective_coordination_number": 4.32, "oxygen_bond_angstrom": 1.996, "share_of_its_oxygens_on_Si": 0.21, "share_of_its_oxygens_on_Hf": 0.52}}, "Si_O_Si_bridges": 41, "oxygens_on_one_Si": 14, "O_O_bonds": 0}, "structure_from_the_learned_potentials": {"cell_angstrom": [10.5, 10.5, 31.0], "elements": "Si O O O O O O Si O Si O O Si O Si Si O O O O O O O Si O Si Si Si O Si O O Si O Si O O O Si Si O O O O O O Si Si O O O O O O Si Si O O O O O Si Si O O O O Si O Si O Si O Hf Hf O Hf Hf Hf O O Hf Hf O O Hf Hf O Hf O O O O O O O Hf O Hf Hf O O O Hf O O O O O O Hf O O Hf O O O Hf O O O Hf O O O Hf O Hf O O O O O O O Hf Hf O Hf Hf O O O O O U U O O O O U Te U O O O Te O O O O O O O O O U O U O O O O", "tags": "000101010101000101100110101010011100000101101001111000110010110010111110122221212221221211212122211112212211221111111222222112211121212112212111111111111111111111111111111111", "positions_angstrom": [[4.192, 7.309, 6.51], [10.113, 2.678, 7.186], [5.676, 0.878, 5.388], [8.784, 1.107, 13.784], [7.445, 2.252, 6.893], [4.512, 4.162, 12.347], [2.158, 2.069, 6.664], [6.382, 9.363, 11.439], [2.629, 6.923, 6.282], [1.371, 3.906, 14.404], [1.363, 6.406, 8.61], [1.228, 6.197, 11.132], [7.486, 5.762, 8.844], [6.693, 7.176, 8.731], [5.198, 10.013, 6.207], [8.16, 0.348, 9.94], [8.448, 8.192, 6.643], [7.786, 5.026, 10.208], [7.795, 8.484, 11.64], [10.499, 6.681, 6.243], [5.989, 3.708, 5.52], [3.102, 2.483, 11.124], [1.788, 8.648, 10.143], [3.377, 1.341, 7.46], [8.248, 3.293, 12.093], [1.363, 6.176, 6.983], [8.22, 7.952, 16.843], [5.959, 2.256, 6.27], [6.752, 0.314, 10.704], [1.162, 3.162, 7.346], [6.44, 9.789, 7.228], [9.344, 5.677, 12.243], [0.946, 7.262, 9.937], [9.282, 10.456, 11.067], [8.837, 1.728, 7.49], [5.156, 6.067, 6.15], [8.263, 9.516, 9.046], [6.666, 4.734, 7.89], [5.213, 7.354, 9.348], [0.402, 5.217, 12.104], [4.788, 8.552, 5.604], [4.471, 1.444, 13.188], [4.917, 6.039, 10.323], [4.737, 2.256, 7.37], [4.185, 7.287, 15.447], [1.644, 3.34, 8.901], [6.424, 5.077, 6.296], [4.863, 0.004, 13.963], [6.688, 8.52, 16.92], [0.662, 5.061, 18.181], [10.124, 1.345, 16.42], [8.926, 6.031, 8.161], [8.643, 1.626, 9.098], [3.774, 10.405, 6.876], [3.709, 2.768, 12.617], [7.992, 4.878, 11.795], [4.245, 7.67, 8.107], [7.83, 5.786, 5.795], [5.362, 8.601, 10.422], [1.404, 4.589, 6.659], [1.174, 5.287, 13.534], [9.354, 8.772, 11.291], [8.938, 6.659, 6.65], [8.978, 0.225, 6.878], [9.108, 9.156, 16.178], [2.813, 1.052, 8.957], [9.883, 7.769, 10.122], [2.1, 2.123, 9.931], [0.944, 1.12, 10.594], [5.091, 5.633, 11.943], [6.656, 5.54, 12.398], [8.029, 9.513, 7.436], [1.728, 4.171, 15.904], [9.535, 1.728, 25.186], [4.287, 9.561, 24.085], [0.789, 8.122, 25.609], [6.036, 1.726, 25.186], [2.747, 0.147, 18.144], [9.535, 6.977, 25.184], [4.418, 1.7, 21.222], [2.537, 8.444, 23.792], [7.785, 9.564, 24.088], [2.537, 6.974, 25.182], [4.329, 6.973, 21.816], [0.783, 5.681, 25.551], [0.786, 4.31, 24.083], [9.367, 5.817, 21.538], [7.781, 5.684, 25.558], [2.546, 2.12, 20.8], [0.565, 9.727, 21.953], [7.787, 2.876, 25.612], [6.121, 5.665, 17.102], [6.037, 3.196, 23.796], [8.56, 7.585, 18.416], [7.788, 8.125, 25.612], [4.286, 8.122, 25.61], [7.785, 4.314, 24.086], [0.797, 1.874, 21.63], [8.05, 8.581, 20.298], [6.043, 0.582, 21.335], [2.156, 0.351, 16.134], [2.536, 3.194, 23.791], [4.284, 2.873, 25.61], [4.188, 8.442, 20.442], [7.781, 0.434, 25.56], [9.524, 0.475, 23.601], [2.5, 3.035, 13.648], [7.359, 3.365, 14.932], [0.789, 2.872, 25.61], [2.532, 0.47, 23.6], [2.658, 5.689, 21.516], [9.961, 7.494, 20.637], [6.606, 1.377, 19.372], [9.256, 5.535, 17.862], [7.537, 1.13, 16.932], [4.67, 9.617, 21.924], [2.279, 7.427, 20.43], [0.787, 9.56, 24.084], [9.535, 8.448, 23.797], [6.032, 0.473, 23.6], [0.783, 0.431, 25.553], [4.286, 4.311, 24.083], [2.533, 5.72, 23.599], [7.729, 1.808, 21.643], [8.697, 6.558, 16.189], [6.036, 6.974, 25.185], [6.03, 5.723, 23.598], [5.938, 5.683, 21.432], [8.863, 5.053, 19.743], [5.414, 0.058, 15.437], [4.287, 0.431, 25.556], [8.501, 3.769, 17.509], [6.037, 8.447, 23.797], [4.302, 4.51, 22.006], [9.524, 5.724, 23.599], [6.087, 0.014, 17.611], [9.613, 0.813, 21.52], [9.536, 3.198, 23.797], [2.536, 1.725, 25.183], [0.837, 8.921, 20.18], [4.286, 5.68, 25.555], [3.474, 9.514, 13.8], [7.749, 4.526, 21.972], [0.733, 5.037, 21.926], [2.569, 4.093, 20.189], [9.864, 2.019, 12.501], [7.727, 3.083, 19.808], [9.511, 9.996, 19.913], [7.551, 7.021, 21.443], [10.395, 3.167, 14.282], [6.175, 4.178, 19.897], [4.985, 7.004, 17.522], [1.655, 10.006, 11.692], [2.396, 4.141, 17.969], [5.429, 6.858, 19.622], [4.467, 0.941, 17.857], [4.426, 6.858, 12.751], [3.088, 7.61, 14.02], [0.417, 3.648, 11.608], [5.834, 9.723, 12.883], [2.682, 10.049, 20.085], [2.051, 1.908, 18.84], [0.159, 8.84, 12.32], [9.383, 2.233, 19.779], [1.347, 8.305, 15.307], [1.012, 9.419, 18.054], [4.088, 8.727, 18.128], [8.592, 2.391, 15.783], [4.024, 3.532, 17.592], [0.493, 9.9, 15.971], [0.858, 0.67, 13.122], [6.215, 9.466, 19.709], [7.824, 9.769, 21.929], [3.193, 6.084, 17.923]]}, "structure_after_r2SCAN": {"cell_angstrom": [10.5, 10.5, 31.0], "elements": "Si O O O O O O Si O Si O O Si O Si Si O O O O O O O Si O Si Si Si O Si O O Si O Si O O O Si Si O O O O O O Si Si O O O O O O Si Si O O O O O Si Si O O O O Si O Si O Si O Hf Hf O Hf Hf Hf O O Hf Hf O O Hf Hf O Hf O O O O O O O Hf O Hf Hf O O O Hf O O O O O O Hf O O Hf O O O Hf O O O Hf O O O Hf O Hf O O O O O O O Hf Hf O Hf Hf O O O O O U U O O O O U Te U O O O Te O O O O O O O O O U O U O O O O", "tags": "000101010101000101100110101010011100000101101001111000110010110010111110122221212221221211212122211112212211221111111222222112211121212112212111111111111111111111111111111111", "positions_angstrom": [[4.192, 7.309, 6.51], [10.113, 2.678, 7.186], [5.676, 0.878, 5.388], [8.729, 1.311, 13.838], [7.445, 2.252, 6.893], [4.501, 4.241, 12.338], [2.158, 2.069, 6.664], [6.355, 9.391, 11.438], [2.629, 6.923, 6.282], [1.423, 3.983, 14.372], [1.363, 6.406, 8.61], [1.188, 6.218, 11.108], [7.486, 5.762, 8.844], [6.693, 7.176, 8.731], [5.198, 10.013, 6.207], [8.155, 0.35, 9.94], [8.448, 8.192, 6.643], [7.777, 5.051, 10.22], [7.765, 8.506, 11.637], [10.499, 6.681, 6.243], [5.989, 3.708, 5.52], [3.116, 2.564, 11.063], [1.747, 8.689, 10.138], [3.377, 1.341, 7.46], [8.194, 3.373, 12.134], [1.363, 6.176, 6.983], [8.159, 8.414, 16.799], [5.959, 2.256, 6.27], [6.74, 0.33, 10.681], [1.162, 3.162, 7.346], [6.44, 9.789, 7.228], [9.306, 5.749, 12.259], [0.924, 7.291, 9.925], [9.272, 10.467, 11.073], [8.837, 1.728, 7.49], [5.156, 6.067, 6.15], [8.263, 9.516, 9.046], [6.666, 4.734, 7.89], [5.213, 7.354, 9.348], [0.36, 5.278, 12.108], [4.788, 8.552, 5.604], [4.488, 1.524, 13.064], [4.887, 6.061, 10.313], [4.737, 2.256, 7.37], [4.179, 7.516, 15.372], [1.644, 3.34, 8.901], [6.424, 5.077, 6.296], [4.817, 0.115, 13.902], [6.644, 8.992, 16.924], [0.526, 5.54, 17.856], [10.05, 1.676, 16.526], [8.926, 6.031, 8.161], [8.643, 1.626, 9.098], [3.774, 10.405, 6.876], [3.709, 2.846, 12.558], [7.942, 4.959, 11.822], [4.245, 7.67, 8.107], [7.83, 5.786, 5.795], [5.357, 8.62, 10.406], [1.404, 4.589, 6.659], [1.167, 5.357, 13.509], [9.323, 8.774, 11.291], [8.938, 6.659, 6.65], [8.978, 0.225, 6.878], [9.106, 9.561, 16.093], [2.813, 1.052, 8.957], [9.852, 7.783, 10.107], [2.1, 2.134, 9.925], [0.929, 1.172, 10.614], [5.036, 5.727, 11.954], [6.615, 5.663, 12.387], [8.029, 9.513, 7.436], [1.884, 4.279, 15.832], [9.451, 2.321, 25.13], [4.203, 10.154, 24.029], [0.704, 8.716, 25.553], [5.952, 2.319, 25.13], [2.701, 0.708, 18.048], [9.451, 7.57, 25.128], [4.355, 2.273, 21.16], [2.453, 9.038, 23.736], [7.701, 10.157, 24.032], [2.452, 7.567, 25.126], [4.25, 7.549, 21.756], [0.698, 6.275, 25.495], [0.702, 4.904, 24.027], [9.292, 6.379, 21.484], [7.697, 6.277, 25.502], [2.473, 2.639, 20.739], [0.49, 10.299, 21.884], [7.703, 3.47, 25.556], [6.16, 6.228, 17.2], [5.952, 3.79, 23.74], [8.552, 8.077, 18.357], [7.703, 8.719, 25.556], [4.201, 8.716, 25.554], [7.7, 4.907, 24.03], [0.728, 2.429, 21.56], [8.003, 9.131, 20.247], [5.947, 1.125, 21.307], [2.099, 0.791, 16.005], [2.452, 3.787, 23.735], [4.2, 3.466, 25.554], [4.087, 9.002, 20.395], [7.697, 1.028, 25.504], [9.44, 1.068, 23.545], [2.467, 3.068, 13.555], [7.439, 3.757, 14.892], [0.704, 3.466, 25.554], [2.447, 1.063, 23.544], [2.566, 6.256, 21.47], [9.884, 8.076, 20.624], [6.523, 1.879, 19.298], [9.107, 5.984, 17.774], [7.399, 1.428, 16.748], [4.564, 10.192, 21.861], [2.192, 8.004, 20.377], [0.702, 10.154, 24.028], [9.45, 9.042, 23.741], [5.947, 1.067, 23.544], [0.698, 1.025, 25.497], [4.202, 4.905, 24.027], [2.448, 6.313, 23.543], [7.62, 2.389, 21.614], [8.568, 7.021, 16.107], [5.952, 7.568, 25.129], [5.946, 6.316, 23.542], [5.85, 6.236, 21.384], [8.854, 5.572, 19.68], [5.247, 0.235, 15.391], [4.202, 1.025, 25.5], [8.368, 4.176, 17.49], [5.953, 9.041, 23.741], [4.201, 5.086, 21.936], [9.439, 6.317, 23.543], [5.946, 0.462, 17.688], [9.54, 1.371, 21.462], [9.451, 3.792, 23.741], [2.452, 2.318, 25.127], [0.752, 9.488, 20.136], [4.201, 6.274, 25.499], [3.432, 9.631, 13.661], [7.672, 5.091, 21.901], [0.651, 5.612, 21.864], [2.439, 4.641, 20.124], [9.813, 2.104, 12.531], [7.629, 3.624, 19.831], [9.46, 10.557, 19.827], [7.461, 7.568, 21.341], [10.435, 3.248, 14.272], [6.086, 4.731, 19.871], [4.915, 7.523, 17.485], [1.579, 10.038, 11.696], [2.328, 4.67, 17.929], [5.297, 7.382, 19.55], [4.389, 1.523, 17.676], [4.31, 6.935, 12.717], [3.009, 7.774, 14.014], [0.34, 3.698, 11.613], [5.827, 9.785, 12.88], [2.585, 10.66, 19.997], [2.015, 2.483, 18.735], [0.125, 8.835, 12.309], [9.296, 2.778, 19.78], [1.377, 8.683, 15.244], [0.962, 9.919, 17.912], [4.07, 9.363, 18.074], [8.56, 2.75, 15.849], [4.019, 4.166, 17.706], [0.476, 10.294, 15.889], [0.736, 0.678, 13.157], [6.125, 9.972, 19.683], [7.767, 10.34, 21.849], [3.089, 6.655, 17.848]]}, "run_times": ["melt and quench of 2 cells with the learned potential PET-MAD, 64 runs (174 atoms): 2,227 to 6,177 s each on 4 vCPUs (AMD EPYC, Intel Xeon).", "r²SCAN relaxation, 127 runs (174 atoms): 573 to 6,241 s each on 16 vCPUs (AMD EPYC, Intel Xeon).", "HSE06 single point, 4 runs (174 atoms): 844 to 1,177 s each on 16 vCPUs (AMD EPYC)."]}